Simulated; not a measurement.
{"material": "amorphous Si₂Tb₂O₇ on GaN", "family": "amorphous insulators on GaN and silicon carbide", "design": {"channel": "GaN", "host": "Si", "guest": "Tb", "share": 0.5, "nitrogen": 0}, "what": "one cell of amorphous Si₂Tb₂O₇", "formula": "Tb20O70Si20", "method": "Quenched from the melt with the learned potential PET-MAD, which also gave the vibrations, and relaxed with its cell in r²SCAN (our DFT code). The gap with vibrations is from one snapshot, so its difference from the gap at rest is noisy. A gap is at Γ. It passes over one filled level for every 20 anions, and up to as many empty ones that are spread over fewer than ten atoms. The optical permittivity is from r²SCAN in VASP.", "check_against_measurements": {"summary": "Barriers for holes were compared with 18 photoemission values from three groups, mostly of simple oxides on GaN. A change of insulator within one group's values was 0.63 eV off, against 1.03 eV for predicting no change, but among the metal oxides alone it was hardly better than predicting no change. Barriers for electrons failed the same check (1.6 eV off, no better than no change), and oxynitrides, the interface's own dipole and the other properties are unchecked.", "properties": {"barrier for holes": {"bar": "missed, with an error in a change of 0.63 eV, where 0.5 was allowed and predicting no change gives 1.03", "least_change_taken_as_resolved": "0.65 eV"}}, "failed": {"barrier for electrons": "an error in a change of 1.63 eV, against a bar of 0.50 and 1.60 for predicting no change"}}, "known_limit": "Against 12 measured cases on GaN and SiC, ten of this method's conduction edges were within about 0.8 eV, as often high as low. MgO's was about 3 eV too low, and that of an oxide of Al and Ti 1.5 eV too high. So a change in the barrier for electrons between insulators was no better than predicting none. Where our DFT code holds a lanthanide's 4f shell in the core, it uses pslibrary's PAW files with an added f projector. That projector was set by agreement with VASP, so a repeat in VASP isn't wholly independent.", "caveats": ["The learned potential treated Tb as Y. DFT has Tb with its 4f shell in the core, so the edges leave out any 4f levels.", "By our own rule, a cell is partly crystallised if its cations' strongest Bragg peak is over half a perfect crystal's. Glassy ones have 0.15 to 0.4 of it, and some lie between.", "The hybrid's gaps of these glasses can miss those of real films by about 2 eV either way. Silica's is 9.9 eV against a measured 8.9 (Afanas'ev and Stesmans, 2000), and MgO's barriers on GaN are 2.3 eV for holes and 0.1 for electrons, against a measured 1.2 and 2.8 (Supardan and colleagues, 2019)."], "quench_ps": 13.8, "partly_crystallised": false, "density_g_cm3": 5.1, "optical_permittivity_zz": 2.89, "gap_ev": {"r2scan": 4.757, "hse06": 5.786, "dielectric_dependent_pbe0": 7.424, "dielectric_dependent_pbe0_with_vibrations": 7.21}, "cations": {"Si": {"anions_around": 4.0, "median_bond_angstrom": 1.628}, "Tb": {"anions_around": 6.5, "median_bond_angstrom": 2.315}}, "largest_force_left_ev_angstrom": 0.046, "structure_from_learned_potential": {"lattice_angstrom": [[11.66, 0.0, 0.0], [0.0, 11.66, 0.0], [0.0, 0.0, 11.66]], "sites_fractional": [["O", 0.1123, 0.0097, 0.3837], ["O", 0.2328, 0.3654, 0.1395], ["O", 0.3964, 0.5271, 0.0312], ["O", 0.7956, 0.7051, 0.3033], ["O", 0.2382, 0.8535, 0.4948], ["Si", 0.6815, 0.0924, 0.8308], ["O", 0.7665, 0.2775, 0.1423], ["O", 0.131, 0.5994, 0.5093], ["O", 0.896, 0.6279, 0.4997], ["Tb", 0.002, 0.3627, 0.8385], ["O", 0.5409, 0.3645, 0.0684], ["Si", 0.0263, 0.6566, 0.4462], ["O", 0.8782, 0.1329, 0.3325], ["O", 0.9639, 0.3578, 0.2143], ["Si", 0.4891, 0.0358, 0.504], ["O", 0.0324, 0.7379, 0.8894], ["Si", 0.3178, 0.3555, 0.7795], ["Tb", 0.7053, 0.3214, 0.9649], ["Si", 0.8177, 0.0128, 0.3086], ["Tb", 0.8253, 0.4629, 0.6038], ["Si", 0.9024, 0.8036, 0.8799], ["O", 0.8917, 0.9358, 0.214], ["O", 0.5311, 0.1368, 0.5948], ["Si", 0.4691, 0.4222, 0.9674], ["O", 0.2064, 0.1839, 0.0078], ["O", 0.2587, 0.0544, 0.587], ["O", 0.808, 0.7218, 0.8173], ["O", 0.5835, 0.9836, 0.4211], ["O", 0.8634, 0.8232, 0.0124], ["O", 0.389, 0.2078, 0.1637], ["O", 0.1878, 0.0482, 0.8251], ["Si", 0.1173, 0.1066, 0.9327], ["O", 0.8093, 0.4646, 0.3914], ["O", 0.1426, 0.2697, 0.5359], ["O", 0.5626, 0.4582, 0.8709], ["O", 0.2249, 0.6827, 0.9742], ["Tb", 0.1128, 0.1399, 0.6754], ["Tb", 0.6656, 0.8168, 0.4314], ["Tb", 0.0623, 0.0277, 0.1936], ["O", 0.7058, 0.5783, 0.6893], ["Tb", 0.103, 0.4852, 0.2061], ["O", 0.6507, 0.9613, 0.8518], ["O", 0.012, 0.6119, 0.3151], ["O", 0.9214, 0.9131, 0.8003], ["O", 0.1812, 0.1664, 0.2311], ["Tb", 0.7437, 0.9672, 0.0523], ["O", 0.4401, 0.9254, 0.5745], ["Si", 0.5378, 0.5829, 0.4343], ["Tb", 0.4783, 0.8802, 0.8255], ["O", 0.4284, 0.6903, 0.8806], ["O", 0.4083, 0.1062, 0.4157], ["O", 0.2946, 0.8547, 0.7245], ["O", 0.03, 0.7965, 0.4335], ["Tb", 0.2923, 0.7558, 0.2865], ["Si", 0.0934, 0.6272, 0.9575], ["O", 0.34, 0.3367, 0.3897], ["Tb", 0.9623, 0.7564, 0.1937], ["Tb", 0.8706, 0.9601, 0.6233], ["Si", 0.7175, 0.7164, 0.7108], ["O", 0.9295, 0.1526, 0.6232], ["O", 0.2715, 0.5741, 0.2543], ["O", 0.3692, 0.3446, 0.9076], ["Tb", 0.165, 0.4403, 0.5986], ["Tb", 0.5161, 0.0945, 0.2553], ["O", 0.4254, 0.051, 0.7788], ["Tb", 0.231, 0.1711, 0.4125], ["O", 0.9933, 0.4427, 0.6647], ["O", 0.0354, 0.6149, 0.0822], ["O", 0.4991, 0.5164, 0.5519], ["Tb", 0.1887, 0.8753, 0.8846], ["Si", 0.9065, 0.2829, 0.1119], ["O", 0.9627, 0.1588, 0.0952], ["O", 0.5345, 0.4797, 0.3425], ["Si", 0.8005, 0.6011, 0.3936], ["O", 0.1328, 0.8284, 0.2118], ["O", 0.4856, 0.7067, 0.3993], ["O", 0.5858, 0.1972, 0.8123], ["Si", 0.4305, 0.8776, 0.092], ["Si", 0.3627, 0.6582, 0.996], ["Tb", 0.3955, 0.4239, 0.2251], ["Si", 0.3019, 0.9234, 0.6045], ["Si", 0.1063, 0.9074, 0.4748], ["Si", 0.4788, 0.1612, 0.7257], ["O", 0.0905, 0.9889, 0.0058], ["O", 0.0249, 0.1793, 0.8593], ["O", 0.1877, 0.314, 0.7609], ["O", 0.0984, 0.5123, 0.8891], ["Si", 0.8141, 0.2194, 0.6585], ["O", 0.3277, 0.4811, 0.7216], ["O", 0.3541, 0.9031, 0.9772], ["Tb", 0.7771, 0.2876, 0.3328], ["O", 0.4009, 0.7356, 0.1088], ["O", 0.8919, 0.3602, 0.992], ["O", 0.0533, 0.95, 0.5956], ["O", 0.7582, 0.2874, 0.5494], ["Si", 0.2552, 0.2278, 0.1303], ["O", 0.699, 0.0245, 0.2301], ["O", 0.5961, 0.2408, 0.3453], ["O", 0.3953, 0.9255, 0.2167], ["O", 0.7546, 0.8033, 0.607], ["Tb", 0.5037, 0.5746, 0.7348], ["O", 0.562, 0.9073, 0.0614], ["O", 0.6753, 0.6206, 0.4604], ["Tb", 0.4959, 0.3223, 0.4754], ["O", 0.8161, 0.3168, 0.7601], ["O", 0.5839, 0.749, 0.7345], ["O", 0.8087, 0.941, 0.4282], ["O", 0.4042, 0.2759, 0.6964], ["O", 0.7429, 0.1339, 0.9477], ["O", 0.7471, 0.101, 0.7062]]}, "structure_after_r2scan": {"lattice_angstrom": [[11.66, 0.26, -0.622], [0.26, 11.685, 0.183], [-0.622, 0.183, 11.657]], "sites_fractional": [["O", 0.0967, 0.0223, 0.3764], ["O", 0.2347, 0.3615, 0.1381], ["O", 0.4051, 0.5142, 0.0326], ["O", 0.7869, 0.7004, 0.291], ["O", 0.2291, 0.8627, 0.4999], ["Si", 0.6879, 0.0938, 0.8323], ["O", 0.7835, 0.299, 0.15], ["O", 0.134, 0.6227, 0.5378], ["O", 0.9015, 0.6362, 0.4941], ["Tb", 0.004, 0.3622, 0.8487], ["O", 0.5589, 0.3499, 0.0727], ["Si", 0.029, 0.6682, 0.4513], ["O", 0.8408, 0.1352, 0.3442], ["O", 0.9989, 0.3557, 0.2247], ["Si", 0.4824, 0.0294, 0.5094], ["O", 0.033, 0.7349, 0.8919], ["Si", 0.3173, 0.3546, 0.7781], ["Tb", 0.7154, 0.3219, 0.9644], ["Si", 0.8116, 0.0093, 0.3083], ["Tb", 0.8054, 0.4715, 0.6042], ["Si", 0.9065, 0.8095, 0.8823], ["O", 0.8902, 0.9457, 0.2151], ["O", 0.5147, 0.137, 0.5956], ["Si", 0.4776, 0.4131, 0.9701], ["O", 0.1922, 0.1963, 0.9928], ["O", 0.252, 0.0648, 0.5832], ["O", 0.8033, 0.7332, 0.8281], ["O", 0.5894, 0.9858, 0.4457], ["O", 0.8796, 0.8339, 0.0141], ["O", 0.3925, 0.2046, 0.1442], ["O", 0.1859, 0.0499, 0.8142], ["Si", 0.1181, 0.1052, 0.9158], ["O", 0.8184, 0.4625, 0.3911], ["O", 0.1309, 0.2848, 0.5229], ["O", 0.5622, 0.4549, 0.8763], ["O", 0.2311, 0.678, 0.9783], ["Tb", 0.1001, 0.1513, 0.658], ["Tb", 0.6672, 0.8156, 0.4225], ["Tb", 0.0711, 0.0196, 0.1803], ["O", 0.7029, 0.586, 0.7003], ["Tb", 0.1251, 0.4862, 0.2218], ["O", 0.6575, 0.9642, 0.8543], ["O", 0.0261, 0.6109, 0.3258], ["O", 0.9288, 0.9123, 0.7955], ["O", 0.2007, 0.1487, 0.2172], ["Tb", 0.7391, 0.959, 0.0537], ["O", 0.4359, 0.9255, 0.5838], ["Si", 0.5467, 0.5793, 0.437], ["Tb", 0.4806, 0.8808, 0.8378], ["O", 0.4275, 0.6837, 0.8834], ["O", 0.3931, 0.083, 0.4055], ["O", 0.2959, 0.8618, 0.7271], ["O", 0.0238, 0.8063, 0.418], ["Tb", 0.3127, 0.7441, 0.2787], ["Si", 0.1001, 0.6246, 0.9674], ["O", 0.3421, 0.3287, 0.3852], ["Tb", 0.969, 0.7583, 0.1988], ["Tb", 0.8622, 0.9666, 0.6168], ["Si", 0.7085, 0.7239, 0.7167], ["O", 0.9067, 0.1632, 0.6083], ["O", 0.2965, 0.5661, 0.2547], ["O", 0.3792, 0.3351, 0.9075], ["Tb", 0.1436, 0.4474, 0.6059], ["Tb", 0.5047, 0.0856, 0.2606], ["O", 0.4238, 0.0559, 0.7843], ["Tb", 0.2227, 0.1798, 0.4072], ["O", 0.9796, 0.4449, 0.6723], ["O", 0.0499, 0.6192, 0.091], ["O", 0.5096, 0.5175, 0.5541], ["Tb", 0.1829, 0.8709, 0.8709], ["Si", 0.9221, 0.2918, 0.1267], ["O", 0.9632, 0.1628, 0.1073], ["O", 0.5463, 0.474, 0.3513], ["Si", 0.8046, 0.5991, 0.387], ["O", 0.1395, 0.8259, 0.2134], ["O", 0.4894, 0.7046, 0.3975], ["O", 0.5872, 0.1988, 0.8074], ["Si", 0.4418, 0.8601, 0.0873], ["Si", 0.3705, 0.648, 0.9964], ["Tb", 0.4154, 0.3954, 0.2231], ["Si", 0.2982, 0.9317, 0.6062], ["Si", 0.0956, 0.9171, 0.4675], ["Si", 0.4717, 0.1615, 0.7252], ["O", 0.0995, 0.9909, 0.9934], ["O", 0.0146, 0.1761, 0.8386], ["O", 0.1861, 0.315, 0.7602], ["O", 0.1018, 0.5086, 0.9044], ["Si", 0.7977, 0.2257, 0.658], ["O", 0.3217, 0.4829, 0.7233], ["O", 0.3492, 0.8946, 0.9769], ["Tb", 0.7482, 0.2964, 0.3307], ["O", 0.417, 0.7206, 0.1105], ["O", 0.9009, 0.364, 0.9987], ["O", 0.043, 0.9592, 0.5839], ["O", 0.7181, 0.2988, 0.5522], ["Si", 0.2536, 0.2255, 0.1193], ["O", 0.6832, 0.0065, 0.2296], ["O", 0.5682, 0.2485, 0.3348], ["O", 0.4237, 0.9096, 0.2112], ["O", 0.7406, 0.8068, 0.6101], ["Tb", 0.4974, 0.5802, 0.7367], ["O", 0.5652, 0.8785, 0.0398], ["O", 0.6868, 0.6144, 0.4615], ["Tb", 0.5029, 0.325, 0.4894], ["O", 0.8105, 0.3214, 0.7574], ["O", 0.5761, 0.7533, 0.7399], ["O", 0.8141, 0.9271, 0.4241], ["O", 0.395, 0.2793, 0.6916], ["O", 0.7513, 0.1308, 0.9544], ["O", 0.7474, 0.105, 0.7113]]}, "run_times": ["r²SCAN and HSE06 on the channel's crystal in our DFT code (4 atoms): 11 s on 16 vCPUs (Intel Xeon).", "melt, quench and vibrations of the glass with PET-MAD, 6 runs (110 atoms): 1,655 to 3,302 s each on 4 vCPUs (AMD EPYC).", "r²SCAN relaxation of the glass in our DFT code, 6 runs (110 atoms): 213 to 869 s each on 16 vCPUs (AMD EPYC, Intel Xeon).", "levels of the glass in our DFT code, once with HSE06 and twice with dielectric-dependent PBE0, 6 runs (110 atoms): 219 to 631 s each on 16 vCPUs (AMD EPYC, Intel Xeon).", "melt and quench of the insulator on the channel with PET-MAD, 10 runs (287 atoms): 1,121 to 1,557 s each on 16 vCPUs (AMD EPYC, Intel Xeon).", "r²SCAN relaxation of the stack in our DFT code, 10 runs (377 atoms): 394 to 1,197 s each on 16 vCPUs (Intel Xeon)."]}